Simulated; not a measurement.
{"material": "amorphous Zn₀.₇Zr₀.₃O₁.₃ on Si", "family": "amorphous insulators on silicon, germanium and other cubic channels", "design": {"channel": "Si", "host": "Zn", "guest": "Zr", "share": 0.3, "nitrogen": 0}, "what": "one periodic stack of amorphous Zn₀.₇Zr₀.₃O₁.₃ and Si(001), with two interfaces", "formula": "Zn42Zr18O94Si88", "method": "A stack is periodic, with two abrupt interfaces on Si(001), and has no native oxide, interlayer, hydrogen or fixed charge. The insulator has just enough extra anions to take the electrons of the faces' cut bonds. The insulator was melted and quenched between the faces by the learned potential PET-MAD, with every mass set to 25 u, under restraints that keep the channel whole, its back bonds free of anions, the anions apart and the film unpolarised. Then r²SCAN relaxed it for up to about eight steps at one k-point, with the channel's inner planes held, and lined up the two sides by the potentials at their atoms. The insulator's edges are medians over 6 cells of the glass alone, which PET-MAD quenched and r²SCAN relaxed. They are from PBE0 with 1/ε∞ of exact exchange, in one snapshot of PET-MAD's zero-point and 300 K vibrations. The channel's edges are HSE06's at r²SCAN's lattice, with the valence edge raised as spin–orbit coupling raises r²SCAN's. The code is our DFT code, but for the channel's lattice and spin–orbit shift and the glass's ε∞, which are VASP's.", "check_against_measurements": {"summary": "This method failed its check, against internal photoemission from one group on 12 channels and photoemission from seven groups on silicon. Between channels, a change in the insulator's conduction edge over the channel's valence edge was 0.68 eV off (root mean square), where 0.5 was allowed and predicting no change gives 0.70. A change of insulator was 0.69 eV off for electrons, against 0.64, and 0.87 for holes, against 0.92. Without silica, both were about twice as far off as predicting no change. Against internal photoemission, the conduction edges of insulators other than silica lay 0.5 eV too low on silicon, on average, and 0.5 eV too high on germanium. Barriers for holes were 0.7 eV too high on average, and Al₂O₃'s and HfO₂'s on silicon 0.9 to 2.3 eV too high. Nine of the alloy channels weren't compared, SiGe among them. The channel's gap, which the barrier for electrons subtracts, is unchecked, as are the density, the permittivity and the bonds.", "properties": {}}, "caveats": ["The potential feels no long-range field, and it sets where the ions near the interface end up, and so the interface's dipole. Melting eight pairs again in r²SCAN moved their mean barriers by up to 0.7 eV, and the standard errors leave that out.", "A stack has a gap if r²SCAN gives it over 0.3 eV at its one k-point. The others are averaged in, and the mean is unsound if they are the majority.", "By our own rule, a cell is partly crystallised if its cations' strongest Bragg peak is over half a perfect crystal's. Glassy ones have 0.15 to 0.4 of it, and some lie between.", "The hybrid's gaps of these glasses can miss those of real films by about 2 eV either way. Silica's is 9.9 eV against a measured 8.9 (Afanas'ev and Stesmans, 2000)."], "this_stack": {"electron_barrier_ev": 0.099, "hole_barrier_ev": 2.985, "r2scan_gap_at_one_k_point_ev": 0.646}, "mean_of_all_stacks": {"electron_barrier_ev": 0.128, "hole_barrier_ev": 2.956, "percent_with_a_gap": 80.0}, "partly_crystallised": false, "strongest_bragg_peak_of_the_cations": 0.179, "mean_atom_of_the_channel_faces": {"bonds_to_insulator_anions": 2.062, "bonds_to_insulator_cations": 0.125, "bonds_along_the_face": 0.0, "share_with_under_four_bonds": 0.0}, "largest_force_left_ev_angstrom": 0.073, "quench_ps": 14.7, "structure_from_learned_potential": {"lattice_angstrom": [[10.88, 0.0, 0.0], [0.0, 10.88, 0.0], [0.0, 0.0, 32.747]], "sites_fractional": [["Si", 0.9914, 0.9778, 0.4122], ["Si", 0.2711, 0.2654, 0.4085], ["Si", 0.0194, 0.5092, 0.4139], ["Si", 0.2355, 0.7086, 0.4174], ["Si", 0.5078, 0.0243, 0.4174], ["Si", 0.7278, 0.2232, 0.4207], ["Si", 0.479, 0.4791, 0.412], ["Si", 0.7778, 0.7786, 0.4185], ["Si", 0.1232, 0.3728, 0.3712], ["Si", 0.3789, 0.1228, 0.37], ["Si", 0.1331, 0.8637, 0.3751], ["Si", 0.3738, 0.6192, 0.3712], ["Si", 0.6308, 0.3701, 0.3762], ["Si", 0.8731, 0.123, 0.3761], ["Si", 0.6218, 0.8755, 0.3785], ["Si", 0.8741, 0.6255, 0.3765], ["Si", 0.9955, 0.2461, 0.3326], ["Si", 0.2487, 0.9957, 0.3323], ["Si", 0.0002, 0.7472, 0.3329], ["Si", 0.2482, 0.4975, 0.3302], ["Si", 0.5046, 0.2528, 0.3315], ["Si", 0.7468, 0.9987, 0.3338], ["Si", 0.5016, 0.7516, 0.3338], ["Si", 0.7501, 0.5005, 0.3341], ["Si", 0.125, 0.125, 0.2907], ["Si", 0.375, 0.375, 0.2907], ["Si", 0.125, 0.625, 0.2907], ["Si", 0.375, 0.875, 0.2907], ["Si", 0.625, 0.125, 0.2907], ["Si", 0.875, 0.375, 0.2907], ["Si", 0.625, 0.625, 0.2907], ["Si", 0.875, 0.875, 0.2907], ["Si", 0.0, 0.0, 0.2492], ["Si", 0.25, 0.25, 0.2492], ["Si", 0.0, 0.5, 0.2492], ["Si", 0.25, 0.75, 0.2492], ["Si", 0.5, 0.0, 0.2492], ["Si", 0.75, 0.25, 0.2492], ["Si", 0.5, 0.5, 0.2492], ["Si", 0.75, 0.75, 0.2492], ["Si", 0.125, 0.375, 0.2076], ["Si", 0.375, 0.125, 0.2076], ["Si", 0.125, 0.875, 0.2076], ["Si", 0.375, 0.625, 0.2076], ["Si", 0.625, 0.375, 0.2076], ["Si", 0.875, 0.125, 0.2076], ["Si", 0.625, 0.875, 0.2076], ["Si", 0.875, 0.625, 0.2076], ["Si", 0.0, 0.25, 0.1661], ["Si", 0.25, 0.0, 0.1661], ["Si", 0.0, 0.75, 0.1661], ["Si", 0.25, 0.5, 0.1661], ["Si", 0.5, 0.25, 0.1661], ["Si", 0.75, 0.0, 0.1661], ["Si", 0.5, 0.75, 0.1661], ["Si", 0.75, 0.5, 0.1661], ["Si", 0.125, 0.125, 0.1246], ["Si", 0.375, 0.375, 0.1246], ["Si", 0.125, 0.625, 0.1246], ["Si", 0.375, 0.875, 0.1246], ["Si", 0.625, 0.125, 0.1246], ["Si", 0.875, 0.375, 0.1246], ["Si", 0.625, 0.625, 0.1246], ["Si", 0.875, 0.875, 0.1246], ["Si", 0.0024, 0.9966, 0.0853], ["Si", 0.2503, 0.2523, 0.081], ["Si", 0.9972, 0.5077, 0.0796], ["Si", 0.2471, 0.7537, 0.0828], ["Si", 0.4979, 0.0027, 0.0793], ["Si", 0.7474, 0.2519, 0.0832], ["Si", 0.4979, 0.4991, 0.0853], ["Si", 0.7469, 0.7576, 0.0806], ["Si", 0.1265, 0.3822, 0.0387], ["Si", 0.3733, 0.1289, 0.0358], ["Si", 0.1113, 0.8686, 0.0424], ["Si", 0.377, 0.6241, 0.0443], ["Si", 0.6141, 0.3734, 0.0427], ["Si", 0.8782, 0.1235, 0.0458], ["Si", 0.6244, 0.8816, 0.0351], ["Si", 0.8748, 0.6423, 0.0361], ["Si", 0.016, 0.229, 0.0038], ["Si", 0.2108, 0.0173, 0.0035], ["Si", 0.9242, 0.7661, 0.9749], ["Si", 0.2765, 0.4888, 0.9991], ["Si", 0.4798, 0.2796, 0.9921], ["Si", 0.7738, 0.0038, 0.9976], ["Si", 0.5127, 0.723, 0.9995], ["Si", 0.718, 0.5229, 0.0056], ["O", 0.9748, 0.4353, 0.4535], ["Zn", 0.5002, 0.0403, 0.5157], ["Zr", 0.4114, 0.3164, 0.5761], ["Zr", 0.512, 0.2991, 0.8795], ["O", 0.5645, 0.9167, 0.6507], ["O", 0.5296, 0.671, 0.5263], ["O", 0.9911, 0.9948, 0.7596], ["O", 0.6875, 0.3346, 0.6731], ["Zn", 0.5378, 0.8314, 0.5629], ["Zr", 0.9698, 0.8755, 0.5882], ["O", 0.8087, 0.0359, 0.7], ["O", 0.3514, 0.1812, 0.8804], ["O", 0.6798, 0.9135, 0.8851], ["O", 0.3037, 0.7205, 0.4612], ["Zr", 0.7585, 0.2719, 0.9383], ["O", 0.9465, 0.2623, 0.9606], ["O", 0.3224, 0.6965, 0.6651], ["O", 0.631, 0.6475, 0.6842], ["O", 0.5845, 0.4005, 0.5729], ["O", 0.4734, 0.1769, 0.7555], ["Zr", 0.9068, 0.3629, 0.5052], ["O", 0.1218, 0.5531, 0.632], ["Zr", 0.2883, 0.4945, 0.6677], ["O", 0.703, 0.6268, 0.8634], ["O", 0.2382, 0.1011, 0.8066], ["O", 0.6159, 0.8672, 0.7627], ["O", 0.8847, 0.7442, 0.5539], ["O", 0.9134, 0.3247, 0.6256], ["O", 0.7533, 0.5759, 0.7627], ["Zn", 0.7906, 0.7821, 0.8774], ["Zn", 0.2937, 0.715, 0.6036], ["Zn", 0.6437, 0.3285, 0.517], ["Zr", 0.2557, 0.7648, 0.9374], ["O", 0.1132, 0.0692, 0.8791], ["O", 0.8774, 0.9084, 0.9792], ["O", 0.7377, 0.7431, 0.4653], ["Zn", 0.4765, 0.0436, 0.6244], ["Zn", 0.513, 0.9018, 0.8789], ["Zn", 0.6506, 0.6028, 0.4862], ["O", 0.3646, 0.4495, 0.6147], ["O", 0.9544, 0.7405, 0.8581], ["Zn", 0.1509, 0.5007, 0.7684], ["O", 0.3235, 0.8883, 0.7422], ["O", 0.1021, 0.8383, 0.6926], ["O", 0.7507, 0.1653, 0.7647], ["O", 0.1348, 0.8777, 0.8157], ["O", 0.598, 0.1574, 0.8533], ["O", 0.9307, 0.3162, 0.719], ["O", 0.4264, 0.753, 0.9599], ["O", 0.2454, 0.2077, 0.4539], ["O", 0.1221, 0.613, 0.4261], ["O", 0.2383, 0.5636, 0.9573], ["Zn", 0.8931, 0.2803, 0.7749], ["Zn", 0.8375, 0.5743, 0.5602], ["O", 0.6474, 0.9435, 0.5327], ["O", 0.5254, 0.2084, 0.6117], ["Zn", 0.7537, 0.5484, 0.9149], ["O", 0.3558, 0.4181, 0.8672], ["Zr", 0.6759, 0.5197, 0.8152], ["O", 0.1511, 0.834, 0.5945], ["Zr", 0.0024, 0.4074, 0.6724], ["Zr", 0.0311, 0.0416, 0.8185], ["O", 0.4165, 0.9697, 0.5668], ["Zr", 0.7887, 0.9707, 0.7619], ["O", 0.015, 0.2304, 0.527], ["O", 0.2793, 0.3806, 0.7888], ["O", 0.4792, 0.7133, 0.6018], ["Zn", 0.2499, 0.0294, 0.4662], ["Zn", 0.7917, 0.6628, 0.651], ["O", 0.8421, 0.8092, 0.7324], ["Zn", 0.778, 0.2139, 0.7046], ["O", 0.3754, 0.3706, 0.4241], ["O", 0.2947, 0.6757, 0.8045], ["Zr", 0.108, 0.6897, 0.8294], ["O", 0.3543, 0.4265, 0.522], ["O", 0.3705, 0.3806, 0.9818], ["O", 0.779, 0.256, 0.5501], ["O", 0.7398, 0.5537, 0.6081], ["O", 0.0639, 0.7599, 0.9538], ["Zr", 0.9554, 0.3808, 0.8561], ["O", 0.4439, 0.9173, 0.8212], ["Zn", 0.0012, 0.6487, 0.9085], ["Zn", 0.9784, 0.2123, 0.5856], ["Zn", 0.2777, 0.9477, 0.8408], ["O", 0.1944, 0.0053, 0.5206], ["O", 0.5464, 0.3784, 0.8178], ["Zn", 0.7563, 0.0747, 0.5552], ["O", 0.7707, 0.2711, 0.465], ["O", 0.4956, 0.2199, 0.5177], ["O", 0.926, 0.4918, 0.901], ["Zn", 0.6, 0.474, 0.6915], ["Zr", 0.7057, 0.2941, 0.6119], ["O", 0.075, 0.4969, 0.8243], ["O", 0.5462, 0.2585, 0.9472], ["Zn", 0.9387, 0.9069, 0.6916], ["O", 0.8988, 0.9748, 0.536], ["Zn", 0.0824, 0.6692, 0.6782], ["O", 0.0467, 0.0515, 0.5978], ["O", 0.2503, 0.954, 0.9597], ["O", 0.8485, 0.0019, 0.8226], ["O", 0.146, 0.5146, 0.7107], ["Zr", 0.2322, 0.0078, 0.5788], ["O", 0.7345, 0.1019, 0.9623], ["O", 0.6713, 0.3825, 0.8943], ["O", 0.0612, 0.6801, 0.7678], ["O", 0.3002, 0.0179, 0.6466], ["O", 0.9189, 0.5817, 0.6845], ["Zr", 0.4423, 0.7858, 0.7812], ["Zn", 0.365, 0.0494, 0.7668], ["Zn", 0.7479, 0.0698, 0.8673], ["O", 0.5083, 0.5363, 0.4568], ["O", 0.1195, 0.1293, 0.9853], ["Zn", 0.1163, 0.548, 0.5732], ["Zn", 0.1195, 0.8519, 0.7534], ["Zn", 0.7917, 0.8411, 0.5129], ["O", 0.1781, 0.3254, 0.6661], ["O", 0.8616, 0.2137, 0.8876], ["Zn", 0.678, 0.7195, 0.7367], ["O", 0.4291, 0.9974, 0.4596], ["O", 0.6166, 0.6201, 0.9851], ["Zn", 0.226, 0.4794, 0.904], ["Zn", 0.0261, 0.0666, 0.5075], ["O", 0.0684, 0.0288, 0.4507], ["O", 0.9845, 0.482, 0.5451], ["O", 0.7641, 0.4433, 0.966], ["O", 0.8833, 0.8831, 0.4283], ["O", 0.2515, 0.6395, 0.5513], ["Zn", 0.2362, 0.1789, 0.648], ["Zn", 0.5748, 0.5743, 0.5854], ["O", 0.6172, 0.1221, 0.4295], ["O", 0.7497, 0.483, 0.5119], ["Zn", 0.4028, 0.3321, 0.7497], ["O", 0.4287, 0.4451, 0.7062], ["O", 0.5252, 0.6203, 0.7915], ["O", 0.8198, 0.3922, 0.8147], ["Zn", 0.0306, 0.18, 0.9153], ["O", 0.8392, 0.7075, 0.9377], ["Zn", 0.3846, 0.5201, 0.8175], ["Zn", 0.5065, 0.7529, 0.6592], ["Zn", 0.9079, 0.6371, 0.7438], ["Zr", 0.2299, 0.2649, 0.8395], ["Zr", 0.3687, 0.607, 0.5065], ["Zn", 0.6028, 0.2079, 0.7955], ["Zn", 0.2782, 0.8751, 0.6825], ["Zn", 0.3683, 0.2939, 0.4846], ["O", 0.3398, 0.8831, 0.8928], ["O", 0.1917, 0.6598, 0.8879], ["O", 0.0337, 0.2343, 0.8152], ["O", 0.8629, 0.8395, 0.6382], ["O", 0.2712, 0.1944, 0.5869], ["O", 0.7565, 0.112, 0.6139], ["Zn", 0.2724, 0.0552, 0.912], ["O", 0.1245, 0.3295, 0.8881], ["Zn", 0.7262, 0.9761, 0.6506]]}, "structure_after_r2scan": {"lattice_angstrom": [[10.88, 0.0, 0.0], [0.0, 10.88, 0.0], [0.0, 0.0, 32.747]], "sites_fractional": [["Si", 0.9914, 0.9757, 0.4122], ["Si", 0.2709, 0.264, 0.4089], ["Si", 0.0215, 0.5102, 0.4139], ["Si", 0.2357, 0.7082, 0.4177], ["Si", 0.5095, 0.0247, 0.4171], ["Si", 0.7273, 0.2228, 0.4209], ["Si", 0.4786, 0.4768, 0.4117], ["Si", 0.7792, 0.7788, 0.4181], ["Si", 0.1235, 0.3723, 0.3717], ["Si", 0.3788, 0.1225, 0.3702], ["Si", 0.1334, 0.8628, 0.3754], ["Si", 0.3739, 0.6192, 0.3717], ["Si", 0.6316, 0.3695, 0.3765], ["Si", 0.8738, 0.1231, 0.377], ["Si", 0.6226, 0.8753, 0.3787], ["Si", 0.8753, 0.6254, 0.3768], ["Si", 0.9953, 0.2461, 0.3327], ["Si", 0.2484, 0.9951, 0.3323], ["Si", 0.0007, 0.7469, 0.3327], ["Si", 0.2484, 0.4972, 0.3304], ["Si", 0.5046, 0.2528, 0.3314], ["Si", 0.7475, 0.9993, 0.3339], ["Si", 0.5016, 0.7514, 0.3336], ["Si", 0.7507, 0.5005, 0.3339], ["Si", 0.125, 0.125, 0.2907], ["Si", 0.375, 0.375, 0.2907], ["Si", 0.125, 0.625, 0.2907], ["Si", 0.375, 0.875, 0.2907], ["Si", 0.625, 0.125, 0.2907], ["Si", 0.875, 0.375, 0.2907], ["Si", 0.625, 0.625, 0.2907], ["Si", 0.875, 0.875, 0.2907], ["Si", 0.0, 0.0, 0.2492], ["Si", 0.25, 0.25, 0.2492], ["Si", 0.0, 0.5, 0.2492], ["Si", 0.25, 0.75, 0.2492], ["Si", 0.5, 0.0, 0.2492], ["Si", 0.75, 0.25, 0.2492], ["Si", 0.5, 0.5, 0.2492], ["Si", 0.75, 0.75, 0.2492], ["Si", 0.125, 0.375, 0.2076], ["Si", 0.375, 0.125, 0.2076], ["Si", 0.125, 0.875, 0.2076], ["Si", 0.375, 0.625, 0.2076], ["Si", 0.625, 0.375, 0.2076], ["Si", 0.875, 0.125, 0.2076], ["Si", 0.625, 0.875, 0.2076], ["Si", 0.875, 0.625, 0.2076], ["Si", 0.0, 0.25, 0.1661], ["Si", 0.25, 0.0, 0.1661], ["Si", 0.0, 0.75, 0.1661], ["Si", 0.25, 0.5, 0.1661], ["Si", 0.5, 0.25, 0.1661], ["Si", 0.75, 0.0, 0.1661], ["Si", 0.5, 0.75, 0.1661], ["Si", 0.75, 0.5, 0.1661], ["Si", 0.125, 0.125, 0.1246], ["Si", 0.375, 0.375, 0.1246], ["Si", 0.125, 0.625, 0.1246], ["Si", 0.375, 0.875, 0.1246], ["Si", 0.625, 0.125, 0.1246], ["Si", 0.875, 0.375, 0.1246], ["Si", 0.625, 0.625, 0.1246], ["Si", 0.875, 0.875, 0.1246], ["Si", 0.0043, 0.9952, 0.0855], ["Si", 0.2508, 0.2518, 0.0813], ["Si", 0.9971, 0.5076, 0.08], ["Si", 0.2456, 0.7557, 0.0834], ["Si", 0.4983, 0.0024, 0.0798], ["Si", 0.7476, 0.2511, 0.0837], ["Si", 0.498, 0.4981, 0.0855], ["Si", 0.7474, 0.7567, 0.0808], ["Si", 0.125, 0.3808, 0.0393], ["Si", 0.3724, 0.1264, 0.036], ["Si", 0.1057, 0.8612, 0.0415], ["Si", 0.3739, 0.6238, 0.0457], ["Si", 0.6134, 0.3694, 0.0431], ["Si", 0.8768, 0.1213, 0.0469], ["Si", 0.6231, 0.8802, 0.0357], ["Si", 0.8733, 0.6392, 0.0365], ["Si", 0.0148, 0.2258, 0.0051], ["Si", 0.2096, 0.0129, 0.0053], ["Si", 0.9244, 0.7642, 0.9772], ["Si", 0.2758, 0.4879, 0.0005], ["Si", 0.4782, 0.2777, 0.9936], ["Si", 0.7732, 0.0017, 0.9988], ["Si", 0.5105, 0.7199, 0.0012], ["Si", 0.7161, 0.5201, 0.0071], ["O", 0.9766, 0.4366, 0.4539], ["Zn", 0.5038, 0.0397, 0.5145], ["Zr", 0.414, 0.3162, 0.5758], ["Zr", 0.5107, 0.2947, 0.881], ["O", 0.5658, 0.9179, 0.655], ["O", 0.5311, 0.6662, 0.5261], ["O", 0.9922, 0.9894, 0.7612], ["O", 0.6915, 0.3303, 0.6727], ["Zn", 0.5393, 0.8287, 0.5595], ["Zr", 0.9739, 0.8757, 0.5869], ["O", 0.815, 0.0344, 0.6999], ["O", 0.3474, 0.1795, 0.8806], ["O", 0.6798, 0.9125, 0.8865], ["O", 0.3043, 0.722, 0.4619], ["Zr", 0.7579, 0.2704, 0.94], ["O", 0.9461, 0.2607, 0.9617], ["O", 0.3278, 0.6975, 0.6645], ["O", 0.6357, 0.6459, 0.6837], ["O", 0.5881, 0.3974, 0.5742], ["O", 0.4724, 0.1752, 0.7575], ["Zr", 0.9089, 0.3638, 0.5048], ["O", 0.1256, 0.5476, 0.6327], ["Zr", 0.2952, 0.4959, 0.6686], ["O", 0.7066, 0.6225, 0.8645], ["O", 0.2376, 0.0981, 0.8076], ["O", 0.6154, 0.8616, 0.7628], ["O", 0.8886, 0.7459, 0.5529], ["O", 0.9198, 0.3191, 0.6267], ["O", 0.7503, 0.5744, 0.7624], ["Zn", 0.7897, 0.7796, 0.8805], ["Zn", 0.3004, 0.7166, 0.6026], ["Zn", 0.6472, 0.3251, 0.516], ["Zr", 0.2551, 0.7642, 0.9385], ["O", 0.1071, 0.0616, 0.8808], ["O", 0.8759, 0.9068, 0.9797], ["O", 0.7385, 0.7404, 0.4649], ["Zn", 0.4804, 0.0374, 0.624], ["Zn", 0.5136, 0.9007, 0.8794], ["Zn", 0.6529, 0.599, 0.4843], ["O", 0.3692, 0.4476, 0.6155], ["O", 0.9542, 0.7393, 0.8601], ["Zn", 0.1732, 0.5209, 0.7693], ["O", 0.3208, 0.8879, 0.7428], ["O", 0.1042, 0.8346, 0.6935], ["O", 0.7536, 0.1638, 0.7648], ["O", 0.1371, 0.8744, 0.8174], ["O", 0.5958, 0.1535, 0.8539], ["O", 0.9352, 0.3144, 0.719], ["O", 0.4244, 0.7506, 0.9614], ["O", 0.2458, 0.2061, 0.4545], ["O", 0.1239, 0.6121, 0.4284], ["O", 0.2367, 0.5612, 0.9583], ["Zn", 0.8985, 0.2804, 0.775], ["Zn", 0.8412, 0.5758, 0.5592], ["O", 0.651, 0.9417, 0.5314], ["O", 0.5263, 0.204, 0.6121], ["Zn", 0.754, 0.5447, 0.9162], ["O", 0.3585, 0.4163, 0.8684], ["Zr", 0.6782, 0.5176, 0.8161], ["O", 0.1558, 0.8346, 0.5943], ["Zr", 0.0097, 0.4043, 0.6722], ["Zr", 0.0318, 0.0372, 0.821], ["O", 0.4206, 0.9685, 0.5671], ["Zr", 0.7952, 0.9703, 0.762], ["O", 0.018, 0.2318, 0.5267], ["O", 0.2827, 0.3787, 0.7895], ["O", 0.4857, 0.7153, 0.6009], ["Zn", 0.2516, 0.0244, 0.4643], ["Zn", 0.7977, 0.6618, 0.6503], ["O", 0.8437, 0.8078, 0.7322], ["Zn", 0.7854, 0.2124, 0.7044], ["O", 0.3747, 0.3695, 0.425], ["O", 0.288, 0.6604, 0.7993], ["Zr", 0.1048, 0.687, 0.8312], ["O", 0.3558, 0.4236, 0.5229], ["O", 0.3711, 0.3811, 0.9834], ["O", 0.7815, 0.2533, 0.5509], ["O", 0.7424, 0.5607, 0.607], ["O", 0.0625, 0.7563, 0.9544], ["Zr", 0.9576, 0.38, 0.8566], ["O", 0.4442, 0.9084, 0.8219], ["Zn", 0.0002, 0.6458, 0.9107], ["Zn", 0.9814, 0.2124, 0.5846], ["Zn", 0.2806, 0.9469, 0.8415], ["O", 0.1996, 0.0074, 0.5205], ["O", 0.5491, 0.3761, 0.8178], ["Zn", 0.7599, 0.0725, 0.5536], ["O", 0.7697, 0.2719, 0.4657], ["O", 0.4979, 0.2192, 0.5184], ["O", 0.9272, 0.4886, 0.902], ["Zn", 0.6077, 0.4723, 0.6909], ["Zr", 0.7041, 0.2849, 0.6117], ["O", 0.0769, 0.4952, 0.8254], ["O", 0.5425, 0.2562, 0.948], ["Zn", 0.9421, 0.904, 0.691], ["O", 0.9036, 0.9755, 0.5352], ["Zn", 0.0859, 0.6668, 0.6778], ["O", 0.0502, 0.0515, 0.5976], ["O", 0.2487, 0.9517, 0.9607], ["O", 0.8484, 0.0001, 0.8233], ["O", 0.1545, 0.5205, 0.7112], ["Zr", 0.2356, 0.0088, 0.5783], ["O", 0.732, 0.0999, 0.9635], ["O", 0.6704, 0.3779, 0.8952], ["O", 0.0546, 0.6806, 0.7696], ["O", 0.3029, 0.0167, 0.6468], ["O", 0.9233, 0.5788, 0.6845], ["Zr", 0.4453, 0.7839, 0.7803], ["Zn", 0.3608, 0.0494, 0.766], ["Zn", 0.748, 0.0685, 0.8684], ["O", 0.5088, 0.5304, 0.4574], ["O", 0.1171, 0.1247, 0.9873], ["Zn", 0.122, 0.5435, 0.5732], ["Zn", 0.1201, 0.8477, 0.7545], ["Zn", 0.799, 0.8424, 0.5103], ["O", 0.1865, 0.3244, 0.669], ["O", 0.8594, 0.2114, 0.8888], ["Zn", 0.6819, 0.7203, 0.7352], ["O", 0.4309, 0.995, 0.4596], ["O", 0.6131, 0.616, 0.9868], ["Zn", 0.2283, 0.4766, 0.9053], ["Zn", 0.0312, 0.0691, 0.5064], ["O", 0.071, 0.0239, 0.4509], ["O", 0.9866, 0.4785, 0.5466], ["O", 0.7642, 0.4418, 0.9671], ["O", 0.8834, 0.8831, 0.4304], ["O", 0.2574, 0.6355, 0.5519], ["Zn", 0.2408, 0.179, 0.648], ["Zn", 0.5792, 0.5736, 0.5832], ["O", 0.6171, 0.1223, 0.4316], ["O", 0.7508, 0.482, 0.5128], ["Zn", 0.4086, 0.3331, 0.7504], ["O", 0.4361, 0.4472, 0.7072], ["O", 0.5262, 0.6231, 0.7966], ["O", 0.8228, 0.391, 0.8147], ["Zn", 0.0274, 0.1771, 0.9161], ["O", 0.8381, 0.7049, 0.9395], ["Zn", 0.3893, 0.5177, 0.8192], ["Zn", 0.5127, 0.7511, 0.6579], ["Zn", 0.9076, 0.6311, 0.7436], ["Zr", 0.2299, 0.2656, 0.8388], ["Zr", 0.3703, 0.6042, 0.5053], ["Zn", 0.6057, 0.206, 0.7963], ["Zn", 0.2787, 0.8751, 0.6822], ["Zn", 0.3707, 0.2926, 0.4844], ["O", 0.3408, 0.8825, 0.8936], ["O", 0.1948, 0.6588, 0.888], ["O", 0.0336, 0.2299, 0.8163], ["O", 0.868, 0.8384, 0.6378], ["O", 0.2735, 0.1955, 0.5879], ["O", 0.7572, 0.1045, 0.6132], ["Zn", 0.2695, 0.0535, 0.9129], ["O", 0.1254, 0.3257, 0.8881], ["Zn", 0.7295, 0.9712, 0.6508]]}, "definitions": "The barrier for holes is the channel's valence edge less the insulator's, and that for electrons is the insulator's conduction edge less the channel's. By our own rule, the glass's valence edge passes over one filled level for every 20 anions, which in oxides usually puts it 0.2 to 0.7 eV under the highest, and with nitrogen can put it further. Its conduction edge passes over up to as many empty levels that are spread over fewer than ten atoms.", "run_times": ["r²SCAN and HSE06 on the channel's crystal in our DFT code (8 atoms): 26 s on 16 vCPUs (Intel Xeon).", "melt, quench and vibrations of the glass with PET-MAD, 6 runs (122 atoms): 2,888 to 3,012 s each on 4 vCPUs (AMD EPYC).", "r²SCAN relaxation of the glass in our DFT code, 6 runs (122 atoms): 126 to 508 s each on 16 vCPUs (AMD EPYC).", "levels of the glass in our DFT code, once with HSE06 and twice with dielectric-dependent PBE0, 6 runs (122 atoms): 383 to 909 s each on 16 vCPUs (AMD EPYC, Intel Xeon).", "melt and quench of the insulator on the channel with PET-MAD, 10 runs (242 atoms): 646 to 1,428 s each on 16 vCPUs (AMD EPYC, Intel Xeon).", "r²SCAN relaxation of the stack in our DFT code, 10 runs (242 atoms): 159 to 606 s each on 16 vCPUs (AMD EPYC, Intel Xeon)."]}